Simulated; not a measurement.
{"material": "bilayer TaRuTe₄", "family": "van der Waals bilayers", "design": {"layer": "TaRuTe4"}, "joint": "bilayer TaRuTe₄", "method": "Two layers in vacuum, at 0 K, with their atoms and lattice relaxed in r²SCAN+rVV10 (PAW, 500 eV, and 700 eV for the lattice). They are also pressed up to 1.2 Å closer and relaxed again, and the lower minimum is kept. Stiffnesses are those between the layers' centres of mass, with each plane of atoms free to move as a whole, and that for shear is the mean of two directions. The parted layers keep the joint's lattice. Where a crystal has two unlike gaps that alternate, only one is calculated. Band gaps are found on a k-mesh, where any spin–orbit shift is r²SCAN's, and any shift to HSE06 is interpolated from a mesh that may be coarser. Energies and forces have no spin–orbit coupling or dipole correction. No other stacking, magnetic order or charge-density wave is sought.", "check_against_measurements": {"summary": "Against the shear modes of few-layer graphene, hBN and 18 stacks of chalcogenides, measured by Raman scattering or pump and probe, the mean shear stiffness was 38% off in a change between two of them, and it met the check's bar only without Bi₂Te₃ (Zhao et al., 2014), which had been set aside beforehand. It was too low in every case, and by 26 to 62% in the tellurides, among them MnBi₂Te₄ (Bartram et al., 2022), the only magnet or ternary, and one crystal's softer direction was threefold off (Froehlicher et al., 2017). Against breathing modes the normal stiffness was too low in 17 of 20 crystals, and most of its error is from Bi₂Te₃ and MnBi₂Te₄, whose measurements others contradict. The gap was 0.15 Å wider on average than 26 bulk crystals' (Crystallography Open Database), or 0.08 Å without the four whose outermost atoms are pnictogens. The work of separation missed its bar, and at 0.19 J/m² off in a change did no better than predicting none.", "properties": {"shear stiffness": {"bar": "met", "least_change_taken_as_resolved": "40%"}, "normal stiffness": {"bar": "missed, with an error in a change of 76% on all 20 crystals, against a bar of 28%, and 104% for predicting no change", "least_change_taken_as_resolved": "80%"}, "gap between the layers": {"bar": "missed, with an error in a change of 0.33 Å, against a bar of 0.15, and 0.64 for predicting no change", "least_change_taken_as_resolved": "0.35 Å"}}, "failed": {"work of separation": "an error in a change of 0.19 J/m², against a bar of 0.10 and 0.19 for predicting no change"}}, "start": "The layers began as they lie in a library's structure of the crystal, which a learned potential had relaxed. Their gap began at 2.74 Å. Once relaxed, they were pressed 1.2 Å closer and relaxed again, which led to the same energy, within 0.002 J/m².", "spins": "The calculation has no spin polarisation.", "k_mesh": [15, 5], "values": {"normal_stiffness_GPa_per_nm": 43.7, "breathing_mode_per_cm": 20.7, "breathing_mode_share_of_rigid_motion": 1.0, "shear_stiffness_GPa_per_nm": 19.4, "shear_modes_per_cm": [9.0, 17.3], "gap_between_outermost_nuclei_angstrom": 2.779, "nearest_atoms": "Te–Te", "nearest_distance_angstrom": 3.86, "work_of_separation_J_per_m2": 0.355, "rigid_pull_angstrom_and_J_per_m2": [[-0.366, 0.0456], [-0.186, 0.0102], [-0.006, 0.0], [0.174, 0.0068], [0.354, 0.0246], [0.534, 0.0487], [0.714, 0.0758], [0.894, 0.1034], [1.074, 0.1302]], "one_layer_as_it_lies_in_the_joint": {"method": "r²SCAN+rVV10 without spin–orbit coupling", "band_gap_eV": 0}, "bilayer": {"method": "r²SCAN+rVV10 without spin–orbit coupling", "band_gap_eV": 0}}, "structure_before_relaxing": {"lattice_angstrom": [[3.7676, 0.0, 0.0], [0.0, 12.6466, 0.0], [0.0, 0.0, 25.92]], "symbols": ["Ta", "Ru", "Te", "Te", "Te", "Te", "Te", "Te", "Ta", "Ru", "Te", "Te", "Ta", "Te", "Te", "Te", "Ru", "Te", "Ta", "Te", "Te", "Ru", "Te", "Te"], "positions_angstrom": [[1.884, 0.742, 9.66], [0.0, 2.997, 9.43], [1.884, 2.474, 7.583], [0.0, 1.371, 11.592], [0.0, 11.813, 8.167], [1.884, 10.736, 10.986], [1.884, 4.404, 10.806], [0.0, 5.49, 8.237], [0.0, 9.165, 9.448], [1.884, 6.888, 9.627], [1.884, 8.539, 7.509], [0.0, 7.393, 11.475], [0.0, 11.904, 16.478], [1.884, 11.275, 18.411], [1.884, 0.834, 14.985], [0.0, 1.911, 17.804], [1.884, 9.649, 16.248], [0.0, 10.173, 14.401], [1.884, 3.481, 16.266], [0.0, 8.243, 17.624], [1.884, 7.157, 15.055], [0.0, 5.759, 16.445], [0.0, 4.108, 14.327], [1.884, 5.254, 18.293]], "layer": [0, 0, 0, 0, 0, 0, 0, 0, 0, 0, 0, 0, 1, 1, 1, 1, 1, 1, 1, 1, 1, 1, 1, 1]}, "structure": {"lattice_angstrom": [[3.6851, 0.0, 0.0], [0.0, 12.4366, 0.0], [0.0, 0.0, 25.92]], "symbols": ["Ta", "Ru", "Te", "Te", "Te", "Te", "Te", "Te", "Ta", "Ru", "Te", "Te", "Ta", "Te", "Te", "Te", "Ru", "Te", "Ta", "Te", "Te", "Ru", "Te", "Te"], "positions_angstrom": [[1.843, 0.623, 9.627], [0.0, 2.9, 9.419], [1.843, 2.365, 7.583], [0.0, 1.265, 11.554], [0.0, 11.559, 8.049], [1.843, 10.481, 11.013], [1.843, 4.288, 10.847], [0.0, 5.286, 8.133], [0.0, 8.97, 9.444], [1.843, 6.685, 9.599], [1.843, 8.355, 7.507], [0.0, 7.182, 11.439], [0.0, 11.812, 16.487], [1.843, 11.183, 18.419], [1.843, 0.87, 14.925], [0.0, 1.979, 17.862], [1.843, 9.539, 16.296], [0.0, 10.048, 14.457], [1.843, 3.465, 16.258], [0.0, 8.132, 17.747], [1.843, 7.155, 15.014], [0.0, 5.756, 16.449], [0.0, 4.109, 14.334], [1.843, 5.23, 18.282]], "layer": [0, 0, 0, 0, 0, 0, 0, 0, 0, 0, 0, 0, 1, 1, 1, 1, 1, 1, 1, 1, 1, 1, 1, 1]}, "run_times": ["r²SCAN+rVV10 relaxation of the lattice in the DFT code, 2 runs (24 atoms): 1,093 to 1,326 s each on 16 vCPUs (AMD EPYC).", "r²SCAN+rVV10 relaxation, 3 runs (12 to 24 atoms): 100 to 384 s each on 16 vCPUs (AMD EPYC, Intel Xeon).", "r²SCAN+rVV10 single points, 13 runs (24 atoms): 181 to 847 s each on 16 vCPUs (AMD EPYC, Intel Xeon).", "r²SCAN+rVV10 band edges, 2 runs (12 to 24 atoms): 32 to 97 s each on 16 vCPUs (AMD EPYC)."]}